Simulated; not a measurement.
{"formula": "K2CdSn", "space_group": "Cmcm", "property": "spin–orbit splittings at the band edges", "method": {"name": "r²SCAN with spin–orbit coupling", "program": "dft", "known_error": "In our tests on 11 semiconductors with no atom heavier than tellurium, r²SCAN's split-off energies were typically 5% under the measured ones (in Carrier and Wei, arXiv:cond-mat/0403409), while its gaps are usually too narrow, and its spin splittings have had only one test against measurement (Sakano et al., arXiv:1205.3005)."}, "notes": ["The bands, and so the gap, were made self-consistent with spin–orbit coupling, with no atom moved.", "The crystal has an inversion, which with time reversal keeps every level twofold, so no band's spins are split.", "Coordinates of k are in the reciprocal axes of the conventional cell."], "caution": "The crystal's structure or ground state is in some doubt; see the notes after the results.", "values": {"r²SCAN_gap_without_the_coupling_eV": 0.17, "r²SCAN_gap_with_the_coupling_eV": 0.18, "valence_top_at": "zone-boundary point k = (1, 0, 0)", "conduction_bottom_at": "Γ", "valence_spin_splitting_meV": 0, "valence_spin_splitting_coefficient_α_eV_Å": 0, "conduction_spin_splitting_meV": 0, "conduction_spin_splitting_coefficient_α_eV_Å": 0}, "structure": {"cell": {"a": 10.929, "b": 8.58, "c": 6.457}, "sites": [["K", "8g", 0.172, 0.3567, 0.25], ["Cd", "4a", 0, 0, 0], ["Sn", "4c", 0, 0.7364, 0.25]], "relaxed_in": "r²SCAN", "starting_structure": "a calculated one from the Alexandria database"}, "ground_state": {"method": "r²SCAN", "program": "dft", "energy_above_hull_meV_per_atom": 0, "magnetic_order": "none"}, "notes_on_the_results": {"notes": ["Without the coupling, neither edge is a threefold level that lies clear of the other bands, so no split-off energy is given.", "The remaining notes are on the crystal's structure and ground state.", "Learned potentials relaxed some other structures of this formula and put them higher, and DFT didn't calculate them, so one may still be lower.", "In r²SCAN, a gap as narrow as this crystal's is often half the real one, or less."]}, "run_times": {"this_property": ["r²SCAN+SOC single point with band energies (8 atoms, 75 k-points, with a search for the band edges over many further k-points): 14 s on 16 vCPUs (Intel Xeon)."]}}